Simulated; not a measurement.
{"material": "amorphous Hf₅₀Al₁₈Si₁₈Zr₁₄ oxynitride with 44% N", "family": "amorphous high-κ oxides", "design": {"base": "Hf", "second": "Al", "second_percent": 18, "third": "Zr", "third_percent": 14, "fourth": "Si", "fourth_percent": 18, "nitrogen": 44}, "nominal_atomic_percent": {"Al": 7.02, "Hf": 19.49, "N": 26.85, "O": 34.17, "Si": 7.02, "Zr": 5.46}, "method": "One cell of this glass, which learned potentials quenched from the melt and DFT then relaxed. One cell's values scatter about the glass's. Springs kept the hot anions from pairing. So fast a quench leaves more disorder than a real glass has, and the composition may really crystallise or unmix. VASP then calculated the cells in r²SCAN+rVV10 at one k-point, without spin. A cell counts as relaxed if no force is over 0.15 eV/Å. A learned potential proposes how the ions follow a strain or a field, and directions in which it slides are pinned. That can leave one cell's modulus a fifth too high. The moduli are Voigt's averages, an upper bound. Neighbours are counted within 1.32 times the cation's usual distance to its three nearest anions, and their means are over the cations. The mean bond length averages each kind of bond's median. The formation energy is from the elements' crystals and molecules, whose runs had their own cutoff and k-meshes, with no correction. The electrons' responses are plain r²SCAN's. The spectrum is of independent electrons on a finer mesh, with the empty bands raised by HSE06's shift. Tauc's line is fitted where α is 30,000 to 200,000 per cm, and no gap is given where it ends well below the cells' lowest transitions. The index is at 633 nm, from ε∞ in a finite field, with that spectrum's dispersion.", "check_against_measurements": {"summary": "Against measurements on dense films and bulk glasses of oxides and oxynitrides, this method's mean error, and its root-mean-square error in a change, were: density 1% low and 5% (45 cases); Young's modulus 18% low and 21% (29 cases); index 1% high and 3% (34 cases); dielectric constant κ 3% low and 37% (76 cases); Tauc gap 13% low and 23% (31 cases, and 1 with no value). Over amorphous materials of all sorts, they were 1% high and 2% for 50 bond lengths, and 1% high and 13% for 53 coordination numbers. No formation energy or thermal conductivity was compared.", "properties": {"density": {"bar": "met", "least_change_taken_as_resolved": "12%"}, "Young's modulus": {"bar": "missed, with an error in a change of 21% (23% among films), against a bar of 11% and 64% for predicting no change", "least_change_taken_as_resolved": "26%"}, "refractive index": {"bar": "missed, with an error in a change of 4.1% among films, against a bar of 3.5% and 19% for predicting no change", "least_change_taken_as_resolved": "7%"}, "dielectric constant κ": {"bar": "missed, with an error in a change of 37% (45% among films), against a bar of 15% and 90% for predicting no change", "least_change_taken_as_resolved": "57%"}, "Tauc gap": {"bar": "missed, with an error in a change of 23%, against a bar of 9% and 39% for predicting no change", "least_change_taken_as_resolved": "26%"}, "mean bond length": {"bar": "missed, with an error in a change of 2.7% among films, against a bar of 2% and 22% for predicting no change", "least_change_taken_as_resolved": "4%"}, "mean coordination number": {"bar": "missed, with an error in a change of 13% (15% among films), against a bar of 10% and 69% for predicting no change", "least_change_taken_as_resolved": "17%"}}}, "atoms_in_the_cell": {"Al": 7, "Hf": 20, "N": 27, "O": 34, "Si": 7, "Zr": 5}, "density_g_per_cm3": 7.15, "youngs_modulus_gpa": 174.38, "mean_coordination": 5.205, "mean_bond_length_angstrom": 2.027, "formation_energy_ev_per_atom": -2.58, "bulk_modulus_gpa": 144.375, "shear_modulus_gpa": 67.136, "failures": [], "structure_from_the_learned_potential": {"cubic_cell_side_angstrom": 10.762, "positions_angstrom": {"Al": [[10.551, 1.385, 5.333], [10.051, 3.588, 3.695], [5.699, 7.559, 6.936], [8.688, 4.201, 6.235], [10.69, 6.318, 4.442], [2.431, 5.969, 6.774], [1.103, 9.049, 4.991]], "Hf": [[1.964, 3.628, 0.585], [4.967, 8.276, 10.073], [10.687, 4.515, 9.087], [7.803, 6.127, 8.829], [7.498, 10.127, 5.516], [2.327, 4.651, 4.135], [1.608, 0.972, 2.969], [9.892, 2.06, 1.349], [4.708, 10.635, 4.378], [7.305, 5.249, 3.076], [10.134, 5.598, 1.326], [4.37, 7.497, 4.221], [8.495, 0.96, 8.028], [1.951, 8.112, 1.094], [10.728, 9.042, 8.498], [4.175, 5.769, 1.121], [2.971, 2.35, 6.261], [6.007, 3.5, 0.04], [2.0, 0.175, 10.629], [5.46, 0.435, 8.768]], "N": [[10.405, 1.828, 3.279], [1.082, 1.729, 6.65], [7.144, 3.097, 6.598], [1.136, 9.928, 1.76], [3.48, 6.874, 10.193], [5.936, 4.681, 1.654], [1.169, 8.202, 9.865], [6.817, 0.054, 7.366], [0.948, 0.117, 8.915], [6.355, 10.146, 10.505], [5.274, 9.411, 2.766], [1.874, 2.845, 9.152], [3.753, 1.033, 2.83], [4.637, 2.499, 7.976], [1.273, 5.581, 0.172], [6.464, 0.91, 4.591], [3.854, 1.14, 10.205], [4.013, 3.87, 10.503], [6.492, 4.576, 9.047], [8.996, 10.091, 9.143], [1.206, 1.718, 1.049], [0.394, 4.99, 3.215], [3.89, 7.162, 6.644], [5.529, 8.935, 5.608], [9.08, 5.766, 5.205], [3.149, 4.107, 2.221], [1.35, 5.82, 8.239]], "O": [[6.765, 3.538, 4.017], [6.262, 7.598, 8.686], [8.687, 0.664, 0.702], [6.925, 2.065, 9.197], [10.481, 3.689, 0.284], [8.889, 3.929, 2.311], [0.639, 10.662, 4.514], [4.292, 9.543, 8.512], [4.711, 2.719, 5.029], [6.312, 6.935, 3.639], [5.78, 7.262, 0.827], [3.646, 0.344, 6.115], [0.088, 7.484, 1.639], [8.493, 6.589, 2.191], [9.753, 3.12, 5.371], [3.266, 7.161, 2.353], [10.091, 2.4, 8.623], [8.552, 8.479, 5.66], [2.864, 8.979, 4.625], [9.085, 4.732, 7.854], [1.182, 8.907, 6.756], [2.135, 2.61, 4.344], [9.3, 7.34, 7.755], [8.236, 9.558, 3.357], [9.206, 0.517, 6.185], [8.537, 8.873, 0.833], [4.13, 5.544, 4.226], [7.104, 6.444, 6.715], [2.76, 4.33, 6.223], [5.895, 1.973, 1.415], [3.499, 9.496, 0.449], [9.263, 5.778, 10.184], [1.495, 6.309, 5.272], [10.723, 8.074, 4.101]], "Si": [[1.864, 6.597, 9.642], [0.819, 1.703, 8.297], [8.116, 10.123, 10.597], [6.35, 2.476, 5.203], [6.249, 3.229, 8.044], [8.599, 7.033, 6.265], [3.584, 2.645, 9.365]], "Zr": [[10.022, 9.146, 2.43], [4.765, 2.972, 2.894], [4.906, 0.152, 1.256], [3.284, 9.176, 6.808], [6.944, 8.356, 2.262]]}}, "structure_relaxed_by_dft": {"cubic_cell_side_angstrom": 10.739, "positions_angstrom": {"Al": [[10.516, 1.372, 5.292], [10.014, 3.583, 3.691], [5.698, 7.541, 6.916], [8.68, 4.176, 6.239], [10.683, 6.304, 4.414], [2.431, 5.963, 6.744], [1.11, 9.027, 4.969]], "Hf": [[1.945, 3.608, 0.568], [4.967, 8.26, 10.072], [10.683, 4.526, 9.077], [7.776, 6.122, 8.815], [7.511, 10.118, 5.491], [2.324, 4.638, 4.101], [1.61, 0.972, 2.956], [9.846, 2.068, 1.353], [4.708, 10.621, 4.399], [7.284, 5.251, 3.104], [10.087, 5.601, 1.31], [4.351, 7.431, 4.269], [8.47, 0.972, 8.024], [1.974, 8.104, 1.129], [10.696, 9.004, 8.47], [4.181, 5.754, 1.161], [2.973, 2.359, 6.272], [6.003, 3.486, 0.057], [1.978, 0.142, 10.582], [5.412, 0.437, 8.707]], "N": [[10.387, 1.825, 3.282], [1.068, 1.741, 6.603], [7.152, 3.072, 6.6], [1.143, 9.912, 1.774], [3.45, 6.881, 10.249], [5.925, 4.663, 1.674], [1.178, 8.221, 9.855], [6.797, 0.067, 7.344], [0.921, 0.122, 8.87], [6.326, 10.111, 10.47], [5.274, 9.41, 2.768], [1.866, 2.87, 9.08], [3.745, 1.022, 2.836], [4.632, 2.518, 7.958], [1.214, 5.545, 0.106], [6.498, 0.898, 4.524], [3.807, 1.147, 10.166], [4.007, 3.887, 10.473], [6.488, 4.573, 9.033], [8.964, 10.056, 9.115], [1.179, 1.698, 1.027], [0.392, 4.97, 3.193], [3.9, 7.125, 6.565], [5.492, 8.931, 5.629], [9.083, 5.731, 5.194], [3.127, 4.092, 2.184], [1.351, 5.855, 8.207]], "O": [[6.739, 3.549, 4.04], [6.235, 7.582, 8.661], [8.663, 0.664, 0.686], [6.906, 2.05, 9.19], [10.436, 3.682, 0.281], [8.854, 3.93, 2.313], [0.64, 10.634, 4.493], [4.256, 9.501, 8.522], [4.72, 2.633, 5.058], [6.299, 6.939, 3.659], [5.783, 7.233, 0.837], [3.663, 0.344, 6.176], [0.115, 7.458, 1.635], [8.481, 6.597, 2.223], [9.717, 3.096, 5.358], [3.227, 7.112, 2.404], [10.053, 2.412, 8.585], [8.48, 8.421, 5.596], [2.87, 8.979, 4.614], [9.077, 4.75, 7.84], [1.183, 8.88, 6.735], [2.193, 2.615, 4.324], [9.292, 7.349, 7.715], [8.232, 9.566, 3.352], [9.191, 0.501, 6.181], [8.515, 8.847, 0.832], [4.201, 5.437, 4.141], [7.091, 6.403, 6.704], [2.773, 4.338, 6.188], [5.855, 1.977, 1.424], [3.496, 9.476, 0.468], [9.21, 5.793, 10.176], [1.53, 6.317, 5.22], [10.694, 8.054, 4.094]], "Si": [[1.861, 6.609, 9.627], [0.804, 1.707, 8.251], [8.083, 10.089, 10.564], [6.373, 2.436, 5.198], [6.246, 3.226, 8.037], [8.58, 6.995, 6.238], [3.575, 2.663, 9.338]], "Zr": [[10.002, 9.119, 2.421], [4.75, 2.99, 2.927], [4.883, 0.153, 1.27], [3.283, 9.152, 6.803], [6.938, 8.342, 2.273]]}}, "run_times": ["melt and quench on the learned potential PET-MAD-S 1.6 (with VASP's single points, to correct its pressure), 6 runs (100 to 103 atoms): 6,364 to 9,401 s each on 4 vCPUs (AMD EPYC).", "r²SCAN+rVV10 relaxation in VASP, 6 runs (100 to 103 atoms): 352 to 810 s each on 16 vCPUs (AMD EPYC, Intel Xeon).", "r²SCAN response to a field in VASP, 4 runs (100 atoms): 1,444 to 1,618 s each on 16 vCPUs (AMD EPYC).", "r²SCAN+rVV10 force constants in VASP, 4 runs (100 atoms): 564 to 887 s each on 16 vCPUs (AMD EPYC, Intel Xeon).", "r²SCAN+rVV10 elastic constants in VASP, 6 runs (100 to 103 atoms): 844 to 1,278 s each on 16 vCPUs (AMD EPYC, Intel Xeon).", "HSE06 levels in VASP, 4 runs (100 atoms): 201 to 296 s each on 16 vCPUs (AMD EPYC).", "r²SCAN optical spectrum in VASP, 4 runs (100 atoms): 630 to 941 s each on 16 vCPUs (AMD EPYC, Intel Xeon)."]}